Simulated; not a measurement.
{"formula": "FeCo2CuN", "space_group": "P4/mmm", "property": "magnetic moments under pressure", "method": {"name": "r²SCAN, from cells of slightly less and more volume with the shape and atoms relaxed, at 0 K", "program": "dft", "known_error": "In our tests of r²SCAN on three strongly magnetic metals, the net moment's fall with pressure was within 12% of the measured one in two of them, but three times too small in YFe₂, and in 29 crystals whose d ln m/d ln V was 1 or more, another meta-GGA found no magnetic order in half, and typically differed by a factor of two in the rest."}, "notes": ["The remaining notes are on the crystal's structure and ground state.", "r²SCAN can give a metal moments that are too large, or that the real one lacks, and can choose the wrong order.", "r²SCAN puts the magnetic metals Cr, Fe and Co too low in energy beside many of their compounds, so this crystal's energy above the hull may be too high."], "structure": {"cell": {"a": 3.715, "c": 3.795}, "sites": [["Fe", "1a", 0, 0, 0], ["Co", "2e", 0, 0.5, 0.5], ["Cu", "1c", 0.5, 0.5, 0], ["N", "1b", 0, 0, 0.5]], "relaxed_in": "r²SCAN", "starting_structure": "a calculated one from the Alexandria database"}, "values": {"log_moment_slope_with_log_volume": 0.82, "hydrostatic_bulk_modulus_GPa": 196}, "ground_state": {"method": "r²SCAN", "program": "dft", "energy_above_hull_meV_per_atom": 108, "magnetic_order": "ferromagnetic"}, "notes_on_the_results": {"notes": ["With 2% less and more volume (steps of 0.02 in ln V), and the shape and atoms relaxed, in the same magnetic order, the pressure changes by +4.06 and −3.80 GPa, which is a bulk modulus of 196 GPa. Each 1% of volume changes a by 0.31% and c by 0.37%.", "The integral of the spin density's size, which is 1.32 μB per atom, changes by −1.82% when squeezed and by +1.47% when stretched, so d ln m/d ln V is 0.82. The net moment changes by −0.102 and +0.079 μB per formula unit."]}, "run_times": {"this_property": ["r²SCAN relaxation in a fixed cell, 5 runs (5 atoms, 1,694 k-points, spin-polarised, 1 step): 5 to 12 s each on 16 vCPUs, summing to 40 s."]}}